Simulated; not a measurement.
{"formula": "NbV2O7", "space_group": "Pa-3", "property": "Bader charges", "method": {"name": "r²SCAN+U (U = 1 eV on V), with Bader's analysis of the density", "program": "our DFT code", "known_error": "In our tests on over 100 crystals, our DFT code's and VASP's mean charges of an element differed by 0.01 e in the median, and by about 0.3 e at most, in perchlorates, where our DFT code's match a calculation with all the electrons."}, "notes": ["A Bader charge is not an oxidation state: in a salt it's usually smaller, and in an alloy it also counts how the atoms share the space.", "Our own script averages the atoms' charges, and gives any maximum of the density on a bond between two like atoms of a non-metal or metalloid to those atoms.", "Electrons between the atoms, as in an electride, count as an atom's unless the density has a maximum there.", "The remaining notes are on the crystal's structure and ground state.", "r²SCAN+U can choose the wrong magnetic order, or give one to a crystal that really has none.", "A U can give moments to a compound with one d electron that really has none, as it does the metal SrVO₃, and VO₂, whose ions really pair."], "caution": "The crystal's structure or ground state is in some doubt; see the notes after the results.", "values": {"mean_charges_e": {"Nb": 2.89, "V": 2.28, "O": -1.07}, "mean_basin_volumes_Å3": {"Nb": 9.2, "V": 8.1, "O": 18.2}}, "structure": {"cell": {"a": 8.749}, "sites": [["Nb", "4a", 0, 0, 0], ["V", "8c", 0.384, 0.384, 0.384], ["O", "4b", 0.5, 0.5, 0.5], ["O", "24d", 0.063, 0.6968, 0.4079]], "relaxed_in": "r²SCAN+U (U = 1 eV on V)", "starting_structure": "a calculated one from the Alexandria database"}, "ground_state": {"method": "r²SCAN+U", "program": "our DFT code", "energy_above_hull_meV_per_atom": 49, "magnetic_order": "ferromagnetic"}, "notes_on_the_results": {"notes": ["The basins leave out 9% of the cell, where the density is under 0.001 electrons per bohr³.", "The remaining notes are on the crystal's structure and ground state.", "The V ions lie on a symmetry axis and, by a rough count from the net moment, may have their d level partly filled, and no run started from a Jahn–Teller distortion that alternates from ion to ion. So r²SCAN+U could have missed a gap that needs such a distortion, or an order of the orbitals or charges.", "The ground state's Fermi level lies about 0.8 eV above a gap of about 2.1 eV, with 4 electrons between them for every 40 atoms.", "The crystal comes out as a metal with its U, which suits insulators: a U favours moments, and an order of charges or orbitals that would open a gap can be missed."]}, "run_times": {"this_property": ["Our DFT code, r²SCAN+U single point with Bader charges (40 atoms, 128 k-points, spin-polarised): 56 s on 16 vCPUs (AMD EPYC)."]}}